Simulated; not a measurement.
{"formula": "YCuO2", "space_group": "P6_3/mmc", "property": "refractive index and optical absorption", "method": {"name": "r²SCAN by independent particles, moved to HSE06's gap, without excitons, local fields, phonons or spin–orbit coupling", "program": "dft", "known_error": "In our tests on 54 crystals with direct gaps over 1.2 eV, it missed the refractive index measured below the gap by 3% on average, while Abbe numbers were about a quarter too high, and absorption near the edge was often only half the measured."}, "notes": ["The onsets share the error of HSE06's gap. In our tests on 80 compounds of Cu or Ag, HSE06 missed the measured gap by 0.35 eV on average, and was usually too narrow.", "The remaining notes are on the crystal's structure and ground state.", "r²SCAN binds monovalent Cu in oxides too weakly against divalent Cu and the metal, by about 0.1 eV for each Cu atom in our test against measurement. So it makes Cu₂O unstable against CuO and Cu, though the real one is stable.", "r²SCAN puts Cu's and Ag's filled d levels too high, so such a compound's gap is typically 0.8 to 1.5 eV too narrow, and can close."], "values": {"refractive_index_at_long_wavelengths": 2.05, "electronic_permittivity": 4.22, "refractive_index_at_589_nm": 2.14, "refractive_index_at_589_nm_by_polarisation": {"across c": 2.2, "along c": 2.01}, "birefringence_at_long_wavelengths": 0.142, "birefringence_at_589_nm": 0.183, "abbe_number": 17, "onset_of_direct_absorption_at_1_per_μm_eV": 4.06, "onset_above_band_gap_eV": 0.11, "onset_of_direct_absorption_at_10_per_μm_eV": 4.1, "direct_absorption_at_589_nm_per_μm": 0, "efficiency_of_an_ideal_solar_cell_0.5_μm_thick_by_direct_absorption_percent": 0.0}, "structure": {"cell": {"a": 3.533, "c": 11.329}, "sites": [["Y", "2a", 0, 0, 0], ["Cu", "2c", "1/3", "2/3", 0.25], ["O", "4f", "1/3", "2/3", 0.0904]], "relaxed_in": "r²SCAN", "starting_structure": "a calculated one from the Materials Project"}, "ground_state": {"method": "r²SCAN", "program": "dft", "energy_above_hull_meV_per_atom": 20, "magnetic_order": "none"}, "notes_on_the_results": {"notes": ["Every transition is moved up by 1.04 eV, which makes the least direct gap 4.06 eV, as in HSE06. The band gap in HSE06 is 3.95 eV, and without phonons nothing is absorbed between the two.", "The transition across r²SCAN's least direct gap, at M, is allowed: its Kane energy 2|p|²/m is 2.5 eV, as a mean over polarisations (3.7 across c and 0.00 along c).", "Some polarisation reaches 1 per μm at 4.06 eV, and at 4.18 eV all of them do, a spread of 0.12 eV. By axis, it is first reached at 4.06 eV across c and 4.18 eV along c.", "Up to 11 eV, the mean ε₂, smoothed, has 5 peaks, of which the lowest in energy and the most prominent are 7.6 at 5.0 eV, 2.7 at 6.1 eV, 4.0 at 7.6 eV and 4.3 at 8.9 eV."]}, "run_times": {"this_property": ["HSE06 single point with band energies (8 atoms, 98 k-points, bands at 2 k-points): 15 s on 16 vCPUs (AMD EPYC).", "r²SCAN single point with independent-particle optics, 2 runs (8 atoms, 192 k-points): 7 s (1 k-point for the optics, 24 empty bands) and 2.6 min (37 empty bands) on 4 vCPUs (AMD EPYC).", "Together these used 15 vCPU-minutes."]}}